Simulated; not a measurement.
{"title": "Diffusion of Al through Zr, by vacancies", "series": ["Al in elemental metals, on the host's site", "Guests in Zr, on the host's site"], "method": "Plane-wave PAW DFT in our DFT code, in a neutral periodic cell of the ideal crystal, of fixed size, at 0 K, with no zero-point energy or spin–orbit coupling. The learned potential PET-MAD-S 1.6 proposed starting structures, and gives none of the values. r²SCAN relaxed them with quicker settings: a 2×2×2 k-mesh, a smearing of 0.2 eV, coarser grids, larger cores for a host's late metals, and plane waves that fade out around 390 eV. r²SCAN's energies are single points at those structures, on a 5×5×4 mesh (interpolated from a coarser one) with that cutoff at 390 eV and a search for lower electronic and magnetic states, and are extrapolated from a smearing of 0.1 eV to none. PBEsol, RPBE and optB86b-vdW gave single points on the coarse mesh, with spin only where r²SCAN has moments and with those structures stretched to each one's own lattice, and take r²SCAN's correction for the mesh.", "search": "The potential found 7 forms and tried 32 paths between them. r²SCAN then made 8 relaxations, screened the saddles that could matter by single points, and made 4 climbing-image elastic bands, from bent starts. No saddle's vibrations were calculated. The search allows one vacancy, within 5.8 Å of the guest, and at most one host atom on a wrong site, so it leaves out clusters of vacancies. This is diffusion through the perfect lattice, while in a real film grain boundaries are often much faster.", "definitions": "The migration barrier is the highest saddle of the lowest path found on which the guest can travel without end, over the defect's lowest form. The pair has to travel as a whole, so the vacancy must also get round the guest, or leave it and come back. A binding energy is positive where the two attract. The activation energies are the highest saddle over the lone guest on its site, with and without the cost of making the vacancy, and hold at low temperature while few guests are paired. But where a vacancy costs less than the binding energy, most guests on these sites are paired in equilibrium, so the one with equilibrium vacancies counts from the pair, and equals the migration barrier. Clusters aren't allowed for. A guest that prefers another sort of site has to pay that difference too. A removed host atom joins the host. A relaxation volume is by how much the defect would swell the crystal at a fixed shape (which the bulk modulus also assumes), and directions are on the conventional cell's three axes.", "known_errors": "Against measurements, the main method's activation energies were 7% off on average (0.23 eV, and at worst 32% too low, for Pt in Pt) for self-diffusion in 9 metals, and 6% off on average (0.22 eV, and at worst 17% too high, for Al in Zr) for 14 solutes in Ni, W, Ti and Zr. Differences between guests in one host were off by 0.28 eV, which is 74% of their mean size, and 10 of the 11 over 0.3 eV had the right sign. That misses our mark for the differences. The barrier wasn't checked apart from the other terms. In tests, a final mesh 1.6 times as dense moved 9 barriers by 0.01 eV on average (0.4% of their size, and 0.03 eV at most), and 21 vacancies' formation energies by 0.03 eV on average (1.4% of their size, and 0.13 eV at most). Cells of twice the size moved 14 barriers by 0.09 eV on average (3.0% of their size, and 0.39 eV at most), and 12 vacancies' formation energies by 0.07 eV on average (2.3% of their size, and 0.29 eV at most). VASP in our DFT code's place moved 7 barriers by 0.01 eV on average (0.3% of their size, and 0.02 eV at most), and 4 vacancies' formation energies by 0.01 eV on average (0.3% of their size, and 0.02 eV at most). The search can miss a lower path or form. Of 53 routes that a test searched again, twice as hard and with other potentials, 4 ended with a saddle or a resting form over 0.1 eV lower, and 2 with one that much higher, by up to 23% of the barrier. Binding energies are less sure in proportion. The denser mesh moved 7 of them by 0.03 eV on average (9% of their size, and 0.06 eV at most), and the larger cells moved 10 by 0.04 eV (10%, and 0.14 eV at most).", "host": {"name": "Zr", "structure": "hexagonal close-packed", "space_group": "P6_3/mmc (194)", "r²SCAN lattice constants, Å": [3.245, 3.245, 5.155], "r²SCAN bulk modulus, GPa": 95, "supercell": "96 sites, at least 12.98 Å from their images"}, "values": {"migration barrier, eV": {"r²SCAN": 1.13, "PBEsol": 1.07, "RPBE": 1.01, "optB86b-vdW": 1.01}, "vacancy's formation energy, eV": {"r²SCAN": 2.29, "PBEsol": 2.18, "RPBE": 2.05, "optB86b-vdW": 2.17}, "activation energy with equilibrium vacancies, eV": {"r²SCAN": 3.43, "PBEsol": 3.26, "RPBE": 3.08, "optB86b-vdW": 3.19}, "binding energy of the lowest pair, eV": {"r²SCAN": -0.02, "PBEsol": -0.01, "RPBE": -0.01, "optB86b-vdW": -0.01}, "activation energy at a fixed concentration of vacancies, eV": {"r²SCAN": 1.14, "PBEsol": 1.09, "RPBE": 1.03, "optB86b-vdW": 1.03}, "r²SCAN binding energy of a pair 5.59 Å apart, partly with the quicker settings, eV": -0.07, "the path's highest hop that moves the guest": {"in which": "the guest moves 3.38 Å", "its top over the lowest pair, eV": {"r²SCAN": 1.13, "PBEsol": 1.07, "RPBE": 1.01, "optB86b-vdW": 1.01}}, "directions": "That barrier is for travel within the (0 0 1) plane or any equivalent. A vacancy that goes further than 5.8 Å from the guest wasn't tried, and might open more directions at that barrier.", "migration barrier in all three dimensions (an upper bound), eV": {"r²SCAN": 1.26, "PBEsol": 1.13, "RPBE": 1.1, "optB86b-vdW": 1.07}, "agreement": "r²SCAN, PBEsol, RPBE and optB86b-vdW put the migration barrier from 1.01 to 1.13 eV, a spread of 11% of r²SCAN's value."}, "rates": {"about": "Each is log₁₀ of a rate in s⁻¹, as ν exp(−E/kT) with that functional's energy. ν is 4 THz, the frequency in a sine-shaped well of the limiting hop's r²SCAN height, length and mass. That leaves out the entropy and the number of equivalent hops, which can add two or more decades, and an error of 0.1 eV is 0.75 decades at 400 °C.", "one pair's passages over the highest saddle": {"100 °C": {"r²SCAN": -2.6, "PBEsol": -1.9, "RPBE": -1.1, "optB86b-vdW": -1.1}, "400 °C": {"r²SCAN": 4.2, "PBEsol": 4.6, "RPBE": 5.0, "optB86b-vdW": 5.0}, "800 °C": {"r²SCAN": 7.3, "PBEsol": 7.6, "RPBE": 7.8, "optB86b-vdW": 7.8}}, "one guest atom's, with equilibrium vacancies": {"100 °C": {"r²SCAN": -33.8, "PBEsol": -31.5, "RPBE": -29.0, "optB86b-vdW": -30.5}, "400 °C": {"r²SCAN": -13.1, "PBEsol": -11.8, "RPBE": -10.4, "optB86b-vdW": -11.3}, "800 °C": {"r²SCAN": -3.5, "PBEsol": -2.7, "RPBE": -1.8, "optB86b-vdW": -2.4}}}, "the lowest form, in r²SCAN": {"form": "The guest is on a site of Zr, 0.06 Å from its centre. Empty site: Zr (4.5 Å from the guest).", "guest's nearest atoms' distances, Å": {"Zr": [3.08, 3.08, 3.11, 3.11, 3.13, 3.15, 3.17, 3.17, 3.19, 3.2, 3.2, 3.21]}, "guest's moment, μB": 0.0, "relaxation volume, Å³": -18.7, "atoms around the guest (x y z from it, Å)": "Zr 1.49 -0.96 2.52; Zr -0.09 1.77 2.53; Zr -0.02 1.80 -2.53; Zr 1.55 -0.93 -2.53; Zr -1.62 -0.94 2.51; Zr -1.60 -0.93 -2.55; Zr 1.58 2.74 0.00; Zr 3.17 0.00 0.00; Zr 1.53 -2.80 -0.02; Zr -1.67 2.73 -0.02; Zr -1.60 -2.78 -0.03; Zr -3.21 0.00 -0.03"}, "the highest saddle, in r²SCAN": {"on a hop in which": "the guest moves 3.38 Å", "guest's nearest atoms' distances, Å": {"Zr": [2.83, 2.98, 2.98, 3.03, 3.3, 3.31, 3.31, 3.31]}, "guest's moment, μB": 0.0, "relaxation volume, Å³": -14.7, "atoms around the guest (x y z from it, Å)": "Zr 0.00 2.83 0.01; Zr 0.01 -1.37 -2.64; Zr 0.01 -1.37 2.64; Zr 0.00 -3.03 0.00; Zr -1.58 1.54 -2.45; Zr -1.58 1.54 2.46; Zr 1.59 1.54 -2.46; Zr 1.59 1.54 2.46"}, "path": {"about": "Energies here are r²SCAN's with the quicker settings, over form A, which is the lowest with the final ones. These hops can be repeated without end, and each round advances the guest by 2.81 Å along [1 -1 0] on average.", "forms": {"A": {"energy, eV": 0.0, "form": "The guest is on a site of Zr, 0.06 Å from its centre. Empty site: Zr (4.5 Å from the guest)."}, "B": {"energy, eV": 0.01, "form": "The guest is on a site of Zr, 0.06 Å from its centre. Empty site: Zr (3.2 Å from the guest)."}, "C": {"energy, eV": 0.09, "form": "The guest is on a site of Zr, 0.08 Å from its centre. Empty site: Zr (3.3 Å from the guest)."}}, "hops": [{"from": "A", "to": "B", "in which": "an atom of Zr moves 3.36 Å", "top, eV": 0.64}, {"from": "B", "to": "C", "in which": "an atom of Zr moves 2.96 Å", "top, eV": 0.66}, {"from": "C", "to": "C", "in which": "the guest moves 3.38 Å", "top, eV": 1.12}, {"from": "C", "to": "B", "in which": "an atom of Zr moves 2.96 Å", "top, eV": 0.66}, {"from": "B", "to": "A", "in which": "an atom of Zr moves 3.36 Å", "top, eV": 0.64}]}, "run_times": ["r²SCAN relaxation of the perfect supercell, in our DFT code (96 atoms): 91 s on 16 vCPUs (AMD EPYC).", "r²SCAN single points at the full cutoff, on the fine mesh with a search for lower electronic states, and on the coarse mesh, in our DFT code, 7 runs (95 to 96 atoms): 557 to 2,026 s each on 16 vCPUs (AMD EPYC).", "single points in PBEsol, RPBE, optB86b-vdW, in our DFT code, 4 runs (95 to 96 atoms): 147 to 1,994 s each on 8 vCPUs (AMD EPYC, Intel Xeon).", "relaxations of a reference crystal or molecule in each functional, in our DFT code, 4 runs (2 to 4 atoms): 5 to 13 s each on 8 vCPUs (AMD EPYC).", "a search for forms and paths with the learned potential PET-MAD-S 1.6, which only proposes structures (95 atoms): 243 s on 8 vCPUs (Intel Xeon).", "a stretch of the search for the lowest path, which is many r²SCAN relaxations and elastic bands, in our DFT code (95 atoms): 1,834 s on 16 vCPUs (AMD EPYC).", "a search for single sites' forms with the learned potential PET-MAD-S 1.6, which only proposes structures, 2 runs (95 to 96 atoms): 55 to 129 s each on 4 vCPUs (AMD EPYC).", "r²SCAN relaxations of one site, in our DFT code, 2 runs (95 to 96 atoms): 86 to 105 s each on 8 vCPUs (AMD EPYC)."]}